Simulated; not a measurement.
{"formula": "AgGaS2", "space_group": "I-42d", "property": "quasiparticle band gap", "method": {"name": "G₀W₀ from r²SCAN with the DFT code's correction for the incomplete basis, without phonons or spin–orbit coupling, but for the values that name the coupling", "program": "The DFT code, with the basis correction from", "known_error": "In our tests on 29 compounds of Ag, G₀W₀ from r²SCAN with the basis correction and the self-energy's diagonal alone missed 16 measured band gaps by 0.2 eV on average (by 7% in the median) and by 0.4 at worst, and was too wide in 4 and too narrow in 12. It lay from 0.27 eV below to 0.70 eV above the 13 measured optical gaps, which excitons can lower, and differed from them by 9% in the median. Spin–orbit coupling was included in those tests."}, "notes": ["For the gap with spin–orbit coupling, each band edge is moved as the coupling moves it in r²SCAN.", "Excitons absorb light below this gap: by some tens of meV in a covalent semiconductor, by up to several tenths of an eV in an oxide, and by 1 to 4 eV where molecular ions or separate groups, such as NO₂⁻ or VO₄³⁻, hold them."], "structure": {"cell": {"a": 5.756, "c": 10.391}, "sites": [["Ag", "4a", 0, 0, 0], ["Ga", "4b", 0, 0, 0.5], ["S", "8d", 0.2893, 0.25, 0.125]], "relaxed_in": "r²SCAN", "starting_structure": "a measured one from the Crystallography Open Database"}, "values": {"band_gap_eV": 2.58, "gap_type": "direct", "valence_top_at": "Γ", "conduction_bottom_at": "Γ", "least_direct_gap_eV": 2.58, "numerical_error_eV": 0.25, "quasiparticle_weight_at_valence_top": 0.76, "quasiparticle_weight_at_conduction_bottom": 0.8, "gap_between_the_same_states_in_r²SCAN_eV": 1.57, "gap_between_the_same_states_with_bare_exchange_eV": 8.8, "band_gap_with_spin_orbit_eV": 2.57, "least_direct_gap_with_spin_orbit_eV": 2.57}, "measured": ["The measured band gap is 2.7 eV, at 77 K, by photoluminescence excitation, on a crystal, taken here to be of the form with space group I-42d (Tsuboi et al., Japanese Journal of Applied Physics, 1999).", "A measured gap includes the effects of vibrations and of spin–orbit coupling, which usually narrow it, and an optical one is lower again by the exciton's binding. Where the gap is indirect, a value that isn't said to be direct or indirect may be the lowest direct gap.", "Measured: band gap 2.67 eV (powder, UV-visible diffuse reflectance).", "Measured: band gap 2.75 eV (chalcopyrite).", "Measured: band gap 2.6 eV (chalcopyrite, direct, approximate).", "Measured: band gap 2.68 eV (chalcopyrite).", "Measured: band gap 2.64 eV (chalcopyrite).", "Measured: band gap 2.55 eV (chalcopyrite)."], "ground_state": {"method": "r²SCAN", "program": "dft", "energy_above_hull_meV_per_atom": 0, "band_gap_eV": 1.57, "magnetic_order": "none"}, "notes_on_the_results": {"notes": ["On 32 k-points, with the screening and the empty bands cut off at 100 eV, G₀W₀'s gap is an unconverged 2.21 eV between the final edge states. Extrapolating the mesh, from 16 and 32 points, changes that by +0.05 eV. The DFT code's own correction for the incomplete basis, taken from two further runs on that finer mesh, one without it and one with it and with the program's own choice of bands and screening cutoff, changes it by +0.32 eV. The numerical error is about ±0.25 eV, mostly from the basis. The basis's share of that error isn't measured for this crystal, but is taken as 40% of the correction, and at least 0.25 eV.", "The compact d levels of Ag converge very slowly with the basis in GW, so where they form a band edge, the gap rests on the DFT code's correction for that basis, and may be off by a few tenths of an eV.", "Spin–orbit coupling changes r²SCAN's gap by under 0.02 eV.", "As is usual, this G₀W₀ takes only the self-energy's diagonal, and linearises the quasiparticle equation. The weights Z are from the runs without the basis correction.", "The DFT code gives the quasiparticle levels and their correction for the basis, and our own scripts extrapolate them in k-points and interpolate them onto a denser mesh of k-points."]}, "run_times": {"this_property": ["G₀W₀@r²SCAN quasiparticle energies with their ground state, 2 runs (8 atoms, 435 bands, 100 eV screening cutoff): 17 s (16 k-points) and 28 s (32 k-points) on 4 vCPUs (AMD EPYC).", "r²SCAN single point with band energies, 2 runs (8 atoms, 75 k-points): 7 s (bands at 5 k-points) and 7 s (bands at 1 k-point) on 4 vCPUs (AMD EPYC).", "G₀W₀@r²SCAN quasiparticle energies without the basis correction, with their ground state (8 atoms, 32 k-points, 435 bands, 100 eV screening cutoff): 62 s on 4 vCPUs (Intel Xeon).", "G₀W₀@r²SCAN quasiparticle energies with the basis correction, with their ground state (8 atoms, 32 k-points, 270 bands, 101 eV screening cutoff): 69 s on 4 vCPUs (Intel Xeon).", "r²SCAN+SOC single point with band energies (8 atoms, 75 k-points, with a search for the band edges over many further k-points): 14 s on 16 vCPUs (AMD EPYC).", "Together these used 16 vCPU-minutes."]}}